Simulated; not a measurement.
{"formula": "Cd(HSO4)2", "space_group": "P2_1/c", "property": "spin–orbit splittings at the band edges", "method": {"name": "r²SCAN with spin–orbit coupling", "program": "dft", "known_error": "In our tests on 11 semiconductors with no atom heavier than tellurium, r²SCAN's split-off energies were typically 5% under the measured ones (in Carrier and Wei, arXiv:cond-mat/0403409), while its gaps are usually too narrow, and its spin splittings have had only one test against measurement (Sakano et al., arXiv:1205.3005)."}, "notes": ["The bands, and so the gap, were made self-consistent with spin–orbit coupling, with no atom moved.", "The crystal has an inversion, which with time reversal keeps every level twofold, so no band's spins are split.", "The remaining notes are on the crystal's structure and ground state.", "The gap in r²SCAN+rVV10 is typically 20 to 30% too narrow, by our tests."], "structure": {"cell": {"a": 5.3, "b": 12.783, "c": 8.598, "beta": 93.39}, "sites": [["Cd", "4e", 0.2066, 0.046, 0.2543], ["H", "4e", 0.0626, 0.2228, 0.8046], ["H", "4e", 0.4443, 0.7274, 0.4342], ["S", "4e", 0.2668, 0.6484, 0.0531], ["S", "4e", 0.2974, 0.0917, 0.8744], ["O", "4e", 0.0296, 0.6717, 0.1285], ["O", "4e", 0.1732, -0.0105, 0.8675], ["O", "4e", 0.1472, 0.1616, 0.7545], ["O", "4e", 0.2484, 0.5462, 0.9805], ["O", "4e", 0.2817, 0.7341, 0.9259], ["O", "4e", 0.2882, 0.1417, 0.0286], ["O", "4e", 0.4443, 0.5866, 0.6742], ["O", "4e", 0.49, 0.6606, 0.1589]], "relaxed_in": "r²SCAN+rVV10", "starting_structure": "a calculated one from the Materials Project"}, "values": {"r²SCAN_gap_without_the_coupling_eV": 5.19, "r²SCAN_gap_with_the_coupling_eV": 5.19, "valence_top_at": "Γ", "conduction_bottom_at": "Γ", "valence_spin_splitting_meV": 0, "valence_spin_splitting_coefficient_α_eV_Å": 0, "conduction_spin_splitting_meV": 0, "conduction_spin_splitting_coefficient_α_eV_Å": 0}, "ground_state": {"method": "r²SCAN+rVV10", "program": "dft", "energy_above_hull_meV_per_atom": 0, "magnetic_order": "none"}, "notes_on_the_results": {"notes": ["Without the coupling, neither edge is a threefold level that lies clear of the other bands, so no split-off energy is given."]}, "run_times": {"this_property": ["r²SCAN single point, 2 runs (52 atoms): 9 s (24 k-points) and 22 s (72 k-points) on 16 vCPUs (AMD EPYC).", "r²SCAN single point with band energies, 2 runs (52 atoms, 24 k-points): 15 s (bands at 15 k-points) and 33 s (bands at 71 k-points) on 16 vCPUs (AMD EPYC).", "r²SCAN+SOC single point with band energies (52 atoms, 24 k-points, with a search for the band edges over many further k-points): 38 s on 16 vCPUs (AMD EPYC).", "Together these used 31 vCPU-minutes."]}}